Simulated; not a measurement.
{"formula": "Mg2Co5B4", "space_group": "Fmmm", "property": "magnetic moments under pressure", "method": {"name": "r²SCAN, from cells of slightly less and more volume with the shape and atoms relaxed, at 0 K", "program": "dft", "known_error": "In our tests of r²SCAN on three strongly magnetic metals, the net moment's fall with pressure was within 12% of the measured one in two of them, but three times too small in YFe₂, and in 29 crystals whose d ln m/d ln V was 1 or more, another meta-GGA found no magnetic order in half, and typically differed by a factor of two in the rest."}, "notes": ["The remaining notes are on the crystal's structure and ground state.", "r²SCAN puts the magnetic metals Cr, Fe and Co too low in energy beside many of their compounds, so one that has been made can seem unstable, most of all where that element is among its competing phases.", "r²SCAN can give a metal moments that are too large, or that the real one lacks, and can choose the wrong order."], "caution": "The crystal's structure or ground state is in some doubt; see the notes after the results.", "structure": {"cell": {"a": 4.847, "b": 8.772, "c": 10.521}, "sites": [["Mg", "8i", 0, 0, 0.3609], ["Co", "4a", 0, 0, 0], ["Co", "8e", 0.25, 0.25, 0], ["Co", "8f", 0.25, 0.25, 0.25], ["B", "16m", 0, 0.146, 0.1371]], "relaxed_in": "r²SCAN", "starting_structure": "a calculated one from the Alexandria database"}, "values": {"log_moment_slope_with_log_volume": 3.04, "hydrostatic_bulk_modulus_GPa": 180}, "ground_state": {"method": "r²SCAN", "program": "dft", "energy_above_hull_meV_per_atom": 33, "magnetic_order": "ferromagnetic", "kind_of_order_is_decided_in_this_method": false}, "notes_on_the_results": {"notes": ["With 2% less and more volume (steps of 0.02 in ln V), and the shape and atoms relaxed, in the same magnetic order, the pressure changes by +3.76 and −3.42 GPa, which is a bulk modulus of 180 GPa. Each 1% of volume changes a by 0.33%, b by 0.47% and c by 0.21%.", "The integral of the spin density's size, which is 0.16 μB per atom, changes by −5.47% when squeezed and by +6.70% when stretched, so d ln m/d ln V is 3.04. The net moment changes by −0.002 and −0.001 μB per formula unit.", "The remaining notes are on the crystal's structure and ground state.", "The magnetic order is undecided, since the lowest states are too close to rank with confidence."]}, "run_times": {"this_property": ["r²SCAN relaxation in a fixed cell, 6 runs (11 atoms, 800 k-points, spin-polarised): from 24 s (2 steps) to 40 s (4 steps) on 16 vCPUs (AMD EPYC), summing to 3.1 min."]}}